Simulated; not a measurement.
{"formula": "Li2MgBr4", "space_group": "Cmmm", "property": "Bader charges", "method": {"name": "r²SCAN, with Bader's analysis of the density", "program": "our DFT code", "known_error": "In our tests on over 100 crystals, our DFT code's and VASP's mean charges of an element differed by 0.01 e in the median, and by about 0.3 e at most, in perchlorates, where our DFT code's match a calculation with all the electrons."}, "notes": ["A Bader charge is not an oxidation state: in a salt it's usually smaller, and in an alloy it also counts how the atoms share the space.", "Our own script averages the atoms' charges, and gives any maximum of the density on a bond between two like atoms of a non-metal or metalloid to those atoms.", "The remaining notes are on the crystal's structure and ground state.", "The gap of a halide in r²SCAN is typically 25 to 35% too narrow, by our tests."], "caution": "The crystal's structure or ground state is in some doubt; see the notes after the results.", "values": {"mean_charges_e": {"Li": 0.91, "Mg": 1.71, "Br": -0.89}, "mean_basin_volumes_Å3": {"Li": 4.0, "Mg": 5.9, "Br": 37.8}}, "structure": {"cell": {"a": 7.791, "b": 11.025, "c": 3.864}, "sites": [["Li", "4e", 0.25, 0.25, 0], ["Mg", "2c", 0.5, 0, 0.5], ["Br", "4g", 0.2615, 0, 0], ["Br", "4j", 0, 0.2579, 0.5]], "relaxed_in": "r²SCAN", "starting_structure": "a calculated one from the Materials Project"}, "ground_state": {"method": "r²SCAN", "program": "our DFT code", "energy_above_hull_meV_per_atom": 2, "magnetic_order": "none"}, "notes_on_the_results": {"notes": ["The remaining notes are on the crystal's structure and ground state.", "Learned potentials relaxed some other structures of this formula and put them higher, and DFT didn't calculate them, so one may still be lower."]}, "run_times": {"this_property": ["Our DFT code, r²SCAN single point with Bader charges (7 atoms, 240 k-points): 7 s on 4 vCPUs (AMD EPYC)."]}}